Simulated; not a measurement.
{"formula": "PtS2", "space_group": "R-3m", "property": "dielectric response", "method": {"name": "r²SCAN perturbation theory for the field, and r²SCAN+rVV10 finite displacements for the vibrations, at 0 K", "program": "dft", "known_error": "In our tests against measurements, in r²SCAN, electronic permittivities over 5, in transition metals' compounds, were typically 16% too high (12 crystals), and static ones under 20 in those compounds were 13% off (10, mostly measured at room temperature)."}, "notes": ["In our tests on crystals that have gaps under 1.5 eV and no Pb or Bi, the electronic permittivity was up to 40% off.", "The indices and the reflectance, at normal incidence, hold well below the gap and above the vibrations, and the polarisability is by Clausius and Mossotti's relation. A single permittivity is a mean over directions, and the single index and the reflectance follow from the mean electronic permittivity. The principal indices are listed lowest first, and the birefringence is their spread.", "Tensors have x along a and y in the plane of a and b, and a Born tensor is that of the atom at its site's listed position, with a row for each direction of the field. An element's sites are numbered in the structure's order.", "The listed frequencies are harmonic, at Γ and transverse, with each degenerate set given once. Stability away from Γ wasn't calculated.", "The values leave out spin–orbit coupling."], "caution": "Some of these results are doubtful; see the notes after them.", "structure": {"cell": {"a": 3.54, "c": 31.952}, "sites": [["Pt", "6c", 0, 0, 0.0805], ["S", "6c", 0, 0, 0.214], ["S", "6c", 0, 0, 0.3754]], "relaxed_in": "r²SCAN+rVV10", "starting_structure": "a calculated one from the Open Quantum Materials Database"}, "values": {"static_permittivity": 13.9, "electronic_permittivity": 12.8, "ionic_permittivity": 1.05, "refractive_index": 3.58, "principal_refractive_indices": [2.755, 3.934, 3.934], "birefringence": 1.179, "reflectance_below_the_gap": 0.318, "electronic_polarisability_Å3_per_formula_unit": 11.0, "static_permittivity_tensor": [[17.1, 0, 0], [0, 17.1, 0], [0, 0, 7.59]], "electronic_permittivity_tensor": [[15.5, 0, 0], [0, 15.5, 0], [0, 0, 7.59]], "born_charges_e": [{"site": "Pt", "mean": 1.95, "tensor": [[2.96, 0, 0], [0, 2.96, 0], [0, 0, -0.05]]}, {"site": "S1", "mean": -1.07, "tensor": [[-1.59, 0, 0], [0, -1.59, 0], [0, 0, -0.02]]}, {"site": "S2", "mean": -0.88, "tensor": [[-1.36, 0, 0], [0, -1.36, 0], [0, 0, 0.08]]}], "infrared_active_frequencies_cm-1": [300, 315, 327, 338], "permittivity_that_each_adds": [0.08, 0.97, 0.0, 0.0], "other_optical_frequencies_cm-1": [29, 40, 300, 330, 337, 348], "highest_polar_longitudinal_frequency_cm-1": 338}, "measured": ["Measured on PtS2 (P-3m1): highest zone-centre phonon 343 cm⁻¹ (film, Raman)."], "ground_state": {"method": "r²SCAN+rVV10", "program": "dft", "energy_above_hull_meV_per_atom": 0, "magnetic_order": "none"}, "notes_on_the_results": {"notes": ["The least direct gap is only 1.20 eV in r²SCAN+rVV10, whose gaps are usually too narrow, so the electronic permittivity and the figures that grow with it may be too large. In our tests r²SCAN's ε∞ was 7% above measurement in GaAs, but 29% in Cu₂O, whose band edge has d states.", "Of the 1.05 that the ions add to the mean permittivity, 0.97 comes from the vibration at 315 cm⁻¹ (kinetic energy 76% S and 24% Pt). The polar vibrations' mean frequency, weighted by what each adds and taken over inverse squares, is 313 cm⁻¹.", "The lowest optical vibration's kinetic energy is 77% Pt and 23% S, and the highest one's 96% S.", "The structure's symmetry forbids piezoelectricity.", "The remaining notes are on the crystal's structure and ground state.", "At its size, the gap in r²SCAN+rVV10 is typically 20 to 40% too narrow, by our tests, and can be under half the real one."]}, "run_times": {"this_property": ["r²SCAN+rVV10 finite-difference Γ-point phonons with their ground state (6 atoms, 196 k-points): 18 s on 16 vCPUs (Intel Xeon).", "r²SCAN DFPT permittivity and Born charges with their ground state (6 atoms, 196 k-points, further k-points of its own for the field's response): 18 s on 16 vCPUs (AMD EPYC).", "Together these used 9.6 vCPU-minutes."]}}